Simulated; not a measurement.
{"series": "Guests making the same hops into vacancies of amorphous Ta₇₅Si₂₅, in which only the guest changes", "guest": "Rh", "host": "amorphous Ta₇₅Si₂₅", "what": "One Rh atom on a site of Ta, hopping into a vacancy of that site's element beside it. A real glass needn't diffuse by vacancies, which can close up, above all when it's warm.", "method": "Plane-wave PAW DFT in our DFT code, in neutral cells at the host's own lattice, with a Gaussian smearing of 0.1 eV and no vibrational terms. r²SCAN relaxed the atoms to about 0.025 eV/Å, and ran climbing-image elastic bands to 0.06, at the one k-point (¼, ¼, ¼) and without the program's default test that a top has only one unstable direction. Its energies are single points with a search for lower electronic states, on a shifted 2×2×2 mesh, with a smooth cutoff centred on 510 eV, and are extrapolated to no smearing. PBEsol and RPBE have the same structures, scaled to the host's volume in that functional, with no relaxation or search of their own, so a very low barrier can come out negative. They start from r²SCAN's state, or for a foreign guest from V to Ni afresh, with a moment on it.", "search": "The learned potential PET-MAD-S 1.6 tried 24 random vacancies, each with up to three of its nearest like atoms. 19 stayed open at both ends of a hop with a barrier, and each took its easiest such hop. r²SCAN ran 12 of them for the host's own atom, and these are among those that it confirmed. So they aren't a fair sample of all its sites, and probably favour that atom over a guest. A guest starts from that atom's band. The potential also relaxed three bowed paths for it, and r²SCAN ran the lowest that went another way, if that was about as low. Other neighbours' hops, and the vacancy's way back round the guest, weren't tried.", "definitions": "The substitution energy is that of exchanging a host atom for the guest, with both elements as reservoirs. It and the binding count from any lower state to which the host relaxed once its atom was put back (host_settled_by_eV). A vacancy's formation energy is against its own element too. The binding is positive where the guest makes the vacancy cheaper to form. The barrier is the path's top over its start. The activation over the host's own atom is the guest's barrier, less that atom's on the same hop and less the binding. An element's reference is its crystal, relaxed in each functional: face-centred cubic Rh; body-centred cubic Ta. A rate is (kT/h) exp(−barrier/kT), with that prefactor assumed, for a guest that is already at the start. It ignores the hop back, and so is no rate of diffusion. Neighbours lie within 0.45 Å of the sum of the two covalent radii. Charges and volumes are Bader's, and are null where the program warned of unstable basins at or beside the guest, and for Be, whose charges proved erratic. Moments are Hirshfeld's, and in a host that is otherwise no magnet a small one on the cell alone may be an artefact. atoms_near lists those within 3.6 Å of the guest, by their x, y and z from it in Å. band is at the one k-point, and gives each image's distance of the guest from its start in Å, and its energy in eV. Of the other bands, an unfinished one was usually stopped as too high, so its top is no saddle, and one to no well ends under 0.05 eV below its top. band's_warnings are the program's own codes. estimated_change_at_a_relaxed_volume_eV comes from the pressures and the bulk modulus, and isn't included in any value.", "lab_check": "This sort of host hasn't been checked. In metallic glasses, changes between guests in the main method's mean activation over the host's own atom missed those in measured activation energies of diffusion by 105% of their size.", "known_errors": "Sites differ, and one guest's barriers in one host scatter by a median 60% of their mean. A missed path leaves a barrier too high. Twice as many bowed paths from another seed moved 48 barriers by a mean of 0.000 eV (0.0% of their mean size). Going from the one k-point to the mesh moved 1309 barriers of voids and vacancies by a mean of 0.05 eV (5% of their mean size), and a 3×3×3 mesh then moved 16 voids' barriers by a mean of 0.02 eV (1% of their mean size). VASP's r²SCAN, on the same structures, differed from 23 barriers by a mean of 0.005 eV (0.5% of their mean size). The test of a top's order left 13 voids' barriers unchanged, 12 of them in metallic glasses. Three more, in trial cells of nitrides, gave no comparison, as the repeat found a lower start. No larger cell was tried.", "the_host": {"cells": "3 periodic cells with no surface, chosen from four or five for a low energy and no strong Bragg peak, though so small a cell can be partly ordered or demixed. Learned potentials quenched them from the melt (NEP89, under 1 GPa, at about 4 and 60 K/ps). The learned PET-MAD-S 1.6 annealed each briefly and kept whichever of 770 or more local disturbances, swaps of unlike atoms among them, lowered it, and r²SCAN relaxed it to about zero stress. Such a glass can still settle further, and a deposited film can be more porous, less pure or crystalline.", "atoms_in_a_cell": {"Si": 25, "Ta": 75}, "in_r²SCAN_without_spin": {"density_g_cm3": 13.92, "one_cell's_rough_bulk_modulus_GPa": 210, "states_at_the_Fermi_level_per_eV_and_atom": 0.59, "mean_Bader_charges_e": {"Si": -1.31, "Ta": 0.44}}}, "over_the_hops": {"on_Ta_sites": {"substitution_energy_eV": {"count": 4, "mean": {"r²SCAN": -0.97, "PBEsol": -1.0, "RPBE": -0.94}, "r²SCAN's_range": [-1.38, -0.48], "r²SCAN's_standard_error": 0.23, "methods'_agreement_beyond_0.05_eV": {"on_each_member's_sign": {"agree": 4, "disagree": 0}, "on_each_pair's_order": {"agree": 5, "disagree": 0, "too_close_to_tell": 1}}}, "binding_to_the_vacancy_eV": {"count": 4, "mean": {"r²SCAN": 0.06, "PBEsol": 0.02, "RPBE": 0.07}, "r²SCAN's_range": [-0.21, 0.41], "r²SCAN's_standard_error": 0.14, "methods'_agreement_beyond_0.05_eV": {"on_each_member's_sign": {"agree": 4, "disagree": 0}, "on_each_pair's_order": {"agree": 6, "disagree": 0}}}, "barrier_eV": {"count": 4, "mean": {"r²SCAN": 1.05, "PBEsol": 0.96, "RPBE": 0.94}, "r²SCAN's_range": [0.73, 1.29], "r²SCAN's_standard_error": 0.12, "methods'_agreement_beyond_0.05_eV": {"on_each_member's_sign": {"agree": 4, "disagree": 0}, "on_each_pair's_order": {"agree": 6, "disagree": 0}}}, "activation_over_the_host's_own_atom_eV": {"count": 4, "mean": {"r²SCAN": 0.5, "PBEsol": 0.54, "RPBE": 0.42}, "r²SCAN's_range": [0.02, 1.17], "r²SCAN's_standard_error": 0.25, "methods'_agreement_beyond_0.05_eV": {"on_each_member's_sign": {"agree": 3, "disagree": 0, "too_close_to_tell": 1}, "on_each_pair's_order": {"agree": 6, "disagree": 0}}}}}, "hops": [{"hop": 1, "cell": 1, "between_sites_of": "Ta", "barrier_eV": {"r²SCAN": 1.04, "PBEsol": 0.95, "RPBE": 0.94}, "end_over_start_eV": {"r²SCAN": 0.27, "PBEsol": 0.13, "RPBE": 0.19}, "substitution_energy_eV": {"r²SCAN": -1.35, "PBEsol": -1.37, "RPBE": -1.27}, "binding_to_the_vacancy_eV": {"r²SCAN": -0.21, "PBEsol": -0.29, "RPBE": -0.18}, "activation_over_the_host's_own_atom_eV": {"r²SCAN": 1.17, "PBEsol": 1.22, "RPBE": 1.04}, "barrier_of_the_host's_own_atom_eV": {"r²SCAN": 0.08, "PBEsol": 0.02, "RPBE": 0.08}, "vacancy's_formation_energy_with_no_guest_eV": {"r²SCAN": 2.82, "PBEsol": 2.83, "RPBE": 2.61}, "log10_of_the_hop's_rate_per_s": {"100 °C": {"r²SCAN": -1.1, "PBEsol": 0.0, "RPBE": 0.2, "spread": 1.3}, "400 °C": {"r²SCAN": 5.4, "PBEsol": 6.0, "RPBE": 6.1, "spread": 0.7}}, "in_r²SCAN": {"with_no_vacancy": {"distance_from_the_site_Å": 0.1, "neighbours": {"Si": {"count": 2, "shortest_Å": 2.46, "mean_Å": 2.46}, "Ta": {"count": 10, "shortest_Å": 2.58, "mean_Å": 2.92}}, "charge_e": -1.42, "volume_Å³": 18.7, "moment_μB": 0.0}, "at_the_start": {"neighbours": {"Si": {"count": 2, "shortest_Å": 2.43, "mean_Å": 2.44}, "Ta": {"count": 9, "shortest_Å": 2.59, "mean_Å": 2.93}}, "charge_e": -1.38, "volume_Å³": 20.3, "moment_μB": 0.0, "atoms_near": "Si -0.52 -1.80 -1.55; Si -1.44 1.96 0.21; Ta -1.75 0.07 1.91; Ta 1.51 -0.03 -2.22; Ta 2.60 0.77 0.51; Ta -1.04 -2.51 0.98; Ta 0.87 2.56 -1.08; Ta -1.52 0.57 -2.47; Ta 0.49 1.84 2.28; Ta -3.21 -0.58 -0.47; Ta 0.94 -1.53 2.81"}, "at_the_top": {"neighbours": {"Si": {"count": 2, "shortest_Å": 2.58, "mean_Å": 2.59}, "Ta": {"count": 7, "shortest_Å": 2.67, "mean_Å": 3.01}}, "charge_e": -0.88, "volume_Å³": 21.0, "moment_μB": 0.0, "atoms_near": "Si -1.72 -0.76 -1.77; Si 2.31 -0.22 -1.18; Ta 1.55 2.10 0.56; Ta 0.22 1.08 -2.46; Ta -0.36 -0.65 2.73; Ta -2.30 -1.54 0.68; Ta 2.79 -0.27 1.42; Ta -2.87 0.90 1.59; Si 1.53 -2.31 2.10; Ta -0.78 2.76 1.99"}, "moving_most_across_the_top": "the guest", "at_the_end": {"neighbours": {"Si": {"count": 3, "shortest_Å": 2.48, "mean_Å": 2.63}, "Ta": {"count": 8, "shortest_Å": 2.78, "mean_Å": 2.97}}, "charge_e": -0.94, "volume_Å³": 19.7, "moment_μB": 0.0}, "jump_Å": 2.53, "neighbours_left_behind": 6, "other_atoms_that_moved_over_1_Å": [], "band": [[0.0, 0.0], [0.3, 0.28], [1.0, 0.95], [1.6, 1.12], [2.1, 0.7], [2.5, 0.29], [2.5, 0.21]], "other_bands'_tops_eV": ["1.12"], "moved_with_spin": false, "rise_in_the_cell's_pressure_from_start_to_top_GPa": -0.24, "estimated_change_at_a_relaxed_volume_eV": {"barrier": -0.01}}}, {"hop": 2, "cell": 1, "between_sites_of": "Ta", "barrier_eV": {"r²SCAN": 1.29, "PBEsol": 1.21, "RPBE": 1.14}, "end_over_start_eV": {"r²SCAN": 0.01, "PBEsol": -0.05, "RPBE": 0.02}, "substitution_energy_eV": {"r²SCAN": -0.48, "PBEsol": -0.59, "RPBE": -0.52}, "binding_to_the_vacancy_eV": {"r²SCAN": 0.41, "PBEsol": 0.37, "RPBE": 0.35}, "activation_over_the_host's_own_atom_eV": {"r²SCAN": 0.27, "PBEsol": 0.33, "RPBE": 0.24}, "barrier_of_the_host's_own_atom_eV": {"r²SCAN": 0.61, "PBEsol": 0.51, "RPBE": 0.55}, "vacancy's_formation_energy_with_no_guest_eV": {"r²SCAN": 3.33, "PBEsol": 3.31, "RPBE": 3.03}, "log10_of_the_hop's_rate_per_s": {"100 °C": {"r²SCAN": -4.5, "PBEsol": -3.4, "RPBE": -2.5, "spread": 2.0}, "400 °C": {"r²SCAN": 3.5, "PBEsol": 4.1, "RPBE": 4.6, "spread": 1.1}}, "in_r²SCAN": {"with_no_vacancy": {"distance_from_the_site_Å": 0.4, "neighbours": {"Si": {"count": 3, "shortest_Å": 2.32, "mean_Å": 2.43}, "Ta": {"count": 10, "shortest_Å": 2.67, "mean_Å": 3.08}}, "charge_e": -1.29, "volume_Å³": 19.1, "moment_μB": 0.0}, "at_the_start": {"neighbours": {"Si": {"count": 3, "shortest_Å": 2.38, "mean_Å": 2.42}, "Ta": {"count": 8, "shortest_Å": 2.64, "mean_Å": 3.07}}, "charge_e": -1.2, "volume_Å³": 20.1, "moment_μB": 0.0}, "at_the_top": {"neighbours": {"Si": {"count": 2, "shortest_Å": 2.36, "mean_Å": 2.58}, "Ta": {"count": 6, "shortest_Å": 2.58, "mean_Å": 2.98}}, "charge_e": -0.88, "volume_Å³": 20.4, "moment_μB": 0.0, "atoms_near": "Si -1.83 -1.26 -0.81; Ta 2.10 1.37 0.58; Ta 0.32 -2.61 0.43; Si -1.88 0.74 1.93; Ta -0.58 2.75 0.26; Si 1.44 -0.31 2.63; Ta 2.87 -1.18 0.20; Ta -2.94 1.04 -0.34; Si -1.42 1.86 -2.15; Ta -0.60 -2.42 -2.55; Si 1.94 -2.36 -1.86"}, "moving_most_across_the_top": "the guest", "at_the_end": {"neighbours": {"Si": {"count": 2, "shortest_Å": 2.33, "mean_Å": 2.36}, "Ta": {"count": 9, "shortest_Å": 2.61, "mean_Å": 3.02}}, "charge_e": -1.22, "volume_Å³": 19.7, "moment_μB": 0.0}, "jump_Å": 2.74, "neighbours_left_behind": 6, "other_atoms_that_moved_over_1_Å": [], "band": [[0.0, 0.0], [0.1, 0.12], [0.4, 0.33], [1.4], [2.2, 0.53], [2.6, 0.08], [2.6, 0.1], [2.7, 0.01]], "moved_with_spin": false, "rise_in_the_cell's_pressure_from_start_to_top_GPa": 0.23, "estimated_change_at_a_relaxed_volume_eV": {"barrier": 0.02}}}, {"hop": 3, "cell": 2, "between_sites_of": "Ta", "barrier_eV": {"r²SCAN": 1.14, "PBEsol": 1.02, "RPBE": 1.02}, "end_over_start_eV": {"r²SCAN": -0.63, "PBEsol": -0.78, "RPBE": -0.67}, "substitution_energy_eV": {"r²SCAN": -1.38, "PBEsol": -1.31, "RPBE": -1.28}, "binding_to_the_vacancy_eV": {"r²SCAN": 0.18, "PBEsol": 0.17, "RPBE": 0.22}, "activation_over_the_host's_own_atom_eV": {"r²SCAN": 0.55, "PBEsol": 0.52, "RPBE": 0.4}, "barrier_of_the_host's_own_atom_eV": {"r²SCAN": 0.41, "PBEsol": 0.32, "RPBE": 0.41}, "vacancy's_formation_energy_with_no_guest_eV": {"r²SCAN": 3.22, "PBEsol": 3.25, "RPBE": 3.02}, "log10_of_the_hop's_rate_per_s": {"100 °C": {"r²SCAN": -2.5, "PBEsol": -0.8, "RPBE": -0.9, "spread": 1.7}, "400 °C": {"r²SCAN": 4.6, "PBEsol": 5.5, "RPBE": 5.5, "spread": 0.9}}, "in_r²SCAN": {"with_no_vacancy": {"distance_from_the_site_Å": 0.1, "neighbours": {"Si": {"count": 1, "shortest_Å": 2.34, "mean_Å": 2.34}, "Ta": {"count": 11, "shortest_Å": 2.52, "mean_Å": 2.94}}, "charge_e": -1.54, "volume_Å³": 19.4, "moment_μB": 0.0}, "at_the_start": {"neighbours": {"Si": {"count": 1, "shortest_Å": 2.37, "mean_Å": 2.37}, "Ta": {"count": 11, "shortest_Å": 2.51, "mean_Å": 3.0}}, "charge_e": -1.52, "volume_Å³": 21.0, "moment_μB": 0.0, "atoms_near": "Si -0.96 -0.49 -2.12; Ta 1.33 1.00 1.88; Ta 1.80 -1.87 0.21; Ta -1.49 -0.12 2.31; Ta -1.35 -2.41 0.05; Ta 1.49 0.13 -2.44; Ta -2.92 -0.23 -0.41; Ta -1.38 2.20 -1.56; Ta 1.58 2.57 -0.37; Ta 0.54 -2.63 -2.15; Ta 3.41 0.32 -0.43; Ta 0.50 -2.27 2.68"}, "at_the_top": {"neighbours": {"Si": {"count": 1, "shortest_Å": 2.69, "mean_Å": 2.69}, "Ta": {"count": 7, "shortest_Å": 2.43, "mean_Å": 2.93}}, "charge_e": -0.97, "volume_Å³": 20.8, "moment_μB": 0.0, "atoms_near": "Ta 1.98 -0.43 1.35; Ta -0.84 1.16 -2.09; Ta -0.85 -1.46 2.05; Si -0.22 -1.58 -2.17; Ta 2.40 1.48 -0.72; Ta -2.42 -1.41 -0.83; Si 0.52 0.26 3.30; Si -3.05 -0.21 1.41; Ta 1.24 2.50 2.07; Ta -0.66 -3.49 -0.27"}, "moving_most_across_the_top": "the guest", "at_the_end": {"neighbours": {"Si": {"count": 2, "shortest_Å": 2.57, "mean_Å": 2.72}, "Ta": {"count": 10, "shortest_Å": 2.6, "mean_Å": 3.05}}, "charge_e": -1.03, "volume_Å³": 20.0, "moment_μB": 0.0}, "jump_Å": 2.83, "neighbours_left_behind": 7, "other_atoms_that_moved_over_1_Å": [], "band": [[0.0, 0.0], [0.4, 0.16], [0.8, 0.48], [1.4, 1.1], [2.0, 0.3], [2.4, -0.39], [2.8, -0.63]], "moved_with_spin": false, "rise_in_the_cell's_pressure_from_start_to_top_GPa": -0.19, "estimated_change_at_a_relaxed_volume_eV": {"barrier": -0.01}}}, {"hop": 4, "cell": 3, "between_sites_of": "Ta", "barrier_eV": {"r²SCAN": 0.73, "PBEsol": 0.68, "RPBE": 0.67}, "end_over_start_eV": {"r²SCAN": 0.21, "PBEsol": 0.18, "RPBE": 0.21}, "substitution_energy_eV": {"r²SCAN": -0.68, "PBEsol": -0.72, "RPBE": -0.67}, "binding_to_the_vacancy_eV": {"r²SCAN": -0.12, "PBEsol": -0.15, "RPBE": -0.1}, "activation_over_the_host's_own_atom_eV": {"r²SCAN": 0.02, "PBEsol": 0.07, "RPBE": -0.01}, "barrier_of_the_host's_own_atom_eV": {"r²SCAN": 0.83, "PBEsol": 0.76, "RPBE": 0.78}, "vacancy's_formation_energy_with_no_guest_eV": {"r²SCAN": 1.88, "PBEsol": 1.84, "RPBE": 1.73}, "log10_of_the_hop's_rate_per_s": {"100 °C": {"r²SCAN": 3.1, "PBEsol": 3.7, "RPBE": 3.9, "spread": 0.8}, "400 °C": {"r²SCAN": 7.7, "PBEsol": 8.0, "RPBE": 8.2, "spread": 0.5}}, "in_r²SCAN": {"with_no_vacancy": {"distance_from_the_site_Å": 0.1, "neighbours": {"Si": {"count": 4, "shortest_Å": 2.34, "mean_Å": 2.59}, "Ta": {"count": 9, "shortest_Å": 2.61, "mean_Å": 3.03}}, "charge_e": -1.13, "volume_Å³": 18.2, "moment_μB": 0.0}, "at_the_start": {"neighbours": {"Si": {"count": 4, "shortest_Å": 2.31, "mean_Å": 2.61}, "Ta": {"count": 8, "shortest_Å": 2.64, "mean_Å": 3.04}}, "charge_e": -1.05, "volume_Å³": 19.4, "moment_μB": 0.0, "atoms_near": "Si -0.31 -0.86 2.12; Si -0.39 -0.85 -2.35; Ta 0.98 2.42 0.37; Si 2.64 0.22 -0.04; Ta -2.70 -0.67 0.92; Si -0.66 2.40 -1.62; Ta 1.67 1.06 -2.28; Ta -1.91 2.22 0.80; Ta 1.96 -1.79 -1.52; Ta -2.65 0.36 -1.57; Ta 1.83 -2.20 1.49; Ta 2.18 0.55 2.47"}, "at_the_top": {"neighbours": {"Si": {"count": 2, "shortest_Å": 2.3, "mean_Å": 2.33}, "Ta": {"count": 8, "shortest_Å": 2.62, "mean_Å": 3.1}}, "charge_e": -1.17, "volume_Å³": 20.2, "moment_μB": 0.0}, "moving_most_across_the_top": "the guest", "at_the_end": {"neighbours": {"Si": {"count": 2, "shortest_Å": 2.4, "mean_Å": 2.46}, "Ta": {"count": 9, "shortest_Å": 2.55, "mean_Å": 3.01}}, "charge_e": -1.07, "volume_Å³": 19.9, "moment_μB": 0.0}, "jump_Å": 1.98, "neighbours_left_behind": 6, "other_atoms_that_moved_over_1_Å": [], "band": [[0.0, 0.0], [0.0, 0.01], [0.1, 0.02], [0.5, 0.43], [0.9, 0.75], [1.6, 0.36], [1.8, 0.27], [2.0, 0.18]], "moved_with_spin": false, "rise_in_the_cell's_pressure_from_start_to_top_GPa": 0.09, "estimated_change_at_a_relaxed_volume_eV": {"barrier": 0.01}}}], "run_times": ["r²SCAN relaxations and elastic bands in our DFT code, for a hop into a vacancy, 7 runs (99 atoms): 34 to 53 s each on one H200.", "searches for lower electronic states, and single points in r²SCAN, PBEsol and RPBE, in our DFT code, 14 runs (99 to 100 atoms): 44 to 146 s each on one H200.", "a search for paths on the learned potential PET-MAD-S 1.6, 4 runs (99 atoms): 265 to 453 s each on 4 vCPUs (AMD EPYC, Intel Xeon).", "r²SCAN relaxations in our DFT code, of a guest on the host's site, 4 runs (100 atoms): 300 to 409 s each on 8 vCPUs (AMD EPYC).", "r²SCAN relaxations and elastic bands in our DFT code, for a hop into a vacancy (99 atoms): 42 s on one H100.", "r²SCAN relaxation of an element's crystal in our DFT code, 2 runs (1 atoms): 9 to 11 s each on 8 vCPUs (AMD EPYC).", "PBEsol relaxation of an element's crystal in our DFT code, 2 runs (1 atoms): 7 to 8 s each on 8 vCPUs (AMD EPYC).", "RPBE relaxation of an element's crystal in our DFT code, 2 runs (1 atoms): 9 s each on 8 vCPUs (AMD EPYC).", "searches for lower electronic states, and single points in r²SCAN, PBEsol and RPBE, in our DFT code (100 atoms): 52 s on one H100."]}